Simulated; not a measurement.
{"formula": "Tl2Mg3Cl8", "space_group": "C2/m", "property": "spin–orbit splittings at the band edges", "method": {"name": "r²SCAN with spin–orbit coupling", "program": "dft", "known_error": "In our tests on 11 semiconductors with no atom heavier than tellurium, r²SCAN's split-off energies were typically 5% under the measured ones (in Carrier and Wei, arXiv:cond-mat/0403409), while its gaps are usually too narrow, and its spin splittings have had only one test against measurement (Sakano et al., arXiv:1205.3005)."}, "notes": ["The bands, and so the gap, were made self-consistent with spin–orbit coupling, with no atom moved.", "The crystal has an inversion, which with time reversal keeps every level twofold, so no band's spins are split.", "The ground state's gap with the coupling is from another run, whose band edges were sought in another way.", "Coordinates of k are in the reciprocal axes of the conventional cell.", "The remaining notes are on the crystal's structure and ground state.", "Without spin–orbit coupling, the gap in r²SCAN+rVV10 of a halide of Tl or Pb is typically about 10% too narrow.", "With spin–orbit coupling a gap in r²SCAN+rVV10 is usually too narrow, so it needn't be nearer the real one than the gap without."], "structure": {"cell": {"a": 15.275, "b": 7.413, "c": 6.427, "beta": 106.9}, "sites": [["Tl", "4i", 0.266, 0, 0.836], ["Mg", "2a", 0, 0, 0], ["Mg", "4h", 0, 0.2594, 0.5], ["Cl", "4i", 0.0942, 0, 0.3963], ["Cl", "4i", 0.3968, 0, 0.5525], ["Cl", "8j", 0.0921, 0.2343, 0.8878]], "relaxed_in": "r²SCAN+rVV10", "starting_structure": "a calculated one from the Alexandria database"}, "values": {"r²SCAN_gap_without_the_coupling_eV": 4.56, "r²SCAN_gap_with_the_coupling_eV": 4.27, "valence_top_at": "near k = (1, 0.13, 0)", "conduction_bottom_at": "near k = (0.99, 0.35, −0.5)", "valence_spin_splitting_meV": 0, "valence_spin_splitting_coefficient_α_eV_Å": 0, "conduction_spin_splitting_meV": 0, "conduction_spin_splitting_coefficient_α_eV_Å": 0}, "ground_state": {"method": "r²SCAN+rVV10", "program": "dft", "energy_above_hull_meV_per_atom": 40, "magnetic_order": "none"}, "notes_on_the_results": {"notes": ["Without the coupling, neither edge is a threefold level that lies clear of the other bands, so no split-off energy is given."]}, "run_times": {"this_property": ["r²SCAN single point, 2 runs (13 atoms): 11 s (120 k-points) and 15 s (30 k-points) on 4 vCPUs.", "r²SCAN single point with band energies, 2 runs (13 atoms, 30 k-points): 17 s (bands at 30 k-points) and 50 s (bands at 62 k-points) on 4 vCPUs (Intel Xeon).", "r²SCAN single point with band energies (13 atoms, 30 k-points, bands at 36 k-points): 5 s on 16 vCPUs (AMD EPYC).", "r²SCAN+SOC single point with band energies (13 atoms, 30 k-points, with a search for the band edges over many further k-points): 26 s on 16 vCPUs (Intel Xeon).", "Together these used 14 vCPU-minutes."]}}